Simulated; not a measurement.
{"formula": "(C2H5N4)(NO3)", "space_group": "Cc", "property": "refractive index and optical absorption", "method": {"name": "r²SCAN+rVV10 by independent particles, moved to HSE06's gap, without excitons, local fields, phonons or spin–orbit coupling", "program": "dft", "known_error": "In our tests on three crystals of molecules or rare-gas atoms the refractive index was 6 to 9% too high, partly because their relaxed cells are denser than the measured ones."}, "notes": ["Local fields, which are strong in a molecule or a molecular ion, would lower the index most along its bonds, and can halve the birefringence, though they hardly changed a carbonate's.", "The nitrate ion also absorbs light near 4.1 eV, by an excitation within the ion, which a band gap leaves out (in water at 303 nm: Holliman et al., 2017, Sci. Rep. 7, 11105).", "The onsets rest on HSE06's gap, which is too narrow in such crystals, and leave out excitons, which lower a real edge and so take back much of that error, or reverse it. In our two tests, that gap lay 0.3 and 0.4 eV above the measured edge of absorption.", "Coordinates of k are in the reciprocal axes of the conventional cell.", "The remaining notes are on the crystal's structure and ground state.", "In a crystal of molecules, the gap in r²SCAN+rVV10 was typically 35 to 45% narrower than by G₀W₀ in our tests."], "values": {"refractive_index_at_long_wavelengths": 1.65, "electronic_permittivity": 2.73, "refractive_index_at_589_nm": 1.67, "refractive_index_at_589_nm_by_polarisation": {"at 33° from c": 1.56, "along b": 1.7, "at 25° from a": 1.75}, "birefringence_at_long_wavelengths": 0.185, "birefringence_at_589_nm": 0.195, "abbe_number": 44, "onset_of_direct_absorption_at_1_per_μm_eV": 5.67, "onset_above_band_gap_eV": 0.22, "onset_of_direct_absorption_at_10_per_μm_eV": 6.21, "direct_absorption_at_589_nm_per_μm": 0, "efficiency_of_an_ideal_solar_cell_0.5_μm_thick_by_direct_absorption_percent": 0.0}, "structure": {"cell": {"a": 9.526, "b": 5.01, "c": 11.626, "beta": 97.23}, "sites": [["C", "4a", 0, 0.1442, 0], ["C", "4a", 0.1917, 0.1788, 0.9176], ["H", "4a", 0.05, 0.4863, 0.1042], ["H", "4a", 0.109, 0.2516, 0.315], ["H", "4a", 0.2683, 0.1394, 0.8591], ["H", "4a", 0.3981, 0.419, 0.5218], ["H", "4a", 0.4518, 0.3916, 0.7864], ["O", "4a", 0.3012, 0.3041, 0.2653], ["O", "4a", 0.3134, 0.0664, 0.6692], ["O", "4a", 0.4904, 0.212, 0.1876], ["N", "4a", 0.023, 0.185, 0.3512], ["N", "4a", 0.0708, 0.0338, 0.9196], ["N", "4a", 0.0776, 0.3461, 0.0437], ["N", "4a", 0.1982, 0.3705, 0.9943], ["N", "4a", 0.3667, 0.1476, 0.2069]], "relaxed_in": "r²SCAN+rVV10", "starting_structure": "a measured one from the Crystallography Open Database"}, "ground_state": {"method": "r²SCAN+rVV10", "program": "dft", "energy_above_hull_meV_per_atom": 498, "magnetic_order": "none"}, "notes_on_the_results": {"notes": ["Every transition is moved up by 1.50 eV, which makes the least direct gap 5.54 eV, as in HSE06. The band gap in HSE06 is 5.46 eV, and without phonons nothing is absorbed between the two.", "The transition across r²SCAN+rVV10's least direct gap, at the zone-boundary point k = (0.5, 0.5, −0.5), is forbidden or nearly so: its Kane energy 2|p|²/m is under 0.01 eV. The first transition at that point whose mean Kane energy is 1 eV or more lies 1.19 eV higher.", "Some polarisation reaches 1 per μm at 5.66 eV, and at 5.76 eV all of them do, a spread of 0.10 eV. The first polarisation lies along b and the last along c, 90° apart.", "Up to 13 eV, the mean ε₂, smoothed by 0.1 eV, has peaks of 0.51 at 6.3 eV, 5.2 at 7.2 eV and 0.93 at 9.5 eV.", "The remaining notes are on the crystal's structure and ground state.", "Its volume ends 8% smaller than in the measured structure from which it began. The calculation leaves out thermal and zero-point expansion."]}, "run_times": {"this_property": ["HSE06 single point with band energies (30 atoms, 24 k-points, bands at 3 k-points): 20 s on 16 vCPUs (AMD EPYC).", "r²SCAN+rVV10 single point with independent-particle optics (30 atoms, 72 k-points, 36-point k-mesh for the optics, 126 bands, k·p interpolation between the k-points): 19 s on 16 vCPUs (AMD EPYC).", "r²SCAN+rVV10 single point with independent-particle optics (30 atoms, 72 k-points, 1 k-point for the optics, 45 empty bands): 19 s on 16 vCPUs (AMD EPYC).", "Together these used 15 vCPU-minutes."]}}